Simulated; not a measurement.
{"material": "amorphous SiO₂/largely crystalline HfO₂ with an oxide layer of 75% Ta and 25% Dy", "family": "dipole layers between amorphous silica and largely crystalline hafnia", "design": {"dopant": "Dy", "codopant": "Ta", "share": 75}, "added_cations_1e14_per_cm2": {"Dy": 1.81, "Ta": 5.44}, "method": "Learned potentials made this structure. NEP89 quenched the two films, and PET-MAD relaxed them, and then, with every mass set to 25 u, melted the middle of the stack at 5000 K, held it at 3200 K for 4.5 ps, cooled it to 1400 K in 9 ps and then to 100 K, and relaxed it. r²SCAN in our DFT code at 500 eV (PAW, Γ point, dipole correction) then relaxed it for up to 12 steps, towards 0.12 eV/Å. Atoms tagged 0 stayed where the potentials put them, and those tagged 2 moved as one body. The undoped stacks' and crystalline oxides' values were calculated beforehand in our DFT code, with the same PAW files. A threshold shift is the vacuum step of a blank, which is the same stack with a layer of HfO₂, less this stack's. The learned potential is poor for open 4f shells, so it melted Y in place of Dy, and only the DFT relaxation tells the two apart. There Dy is trivalent, with its 4f electrons held in the core, so their levels are left out of the gap.", "check_against_measurements": "This method missed its check: for six elements, differences between mean shifts were 0.32 V off, where 0.25 was allowed and predicting no change gives 0.44. That supports a large change's direction, and not its size. The other quantities are unchecked. Measured with Dy alone, in other stacks: about −0.25 V from a 1 nm cap, of which an unknown share reached the interface (Van Elshocht et al., Journal of Vacuum Science and Technology B 27, 209, 2009).", "limits": "There is no silicon channel, gate metal or fixed charge, and the layer was put at the interface by hand. The potentials have no explicit long-range electrostatics. PET-MAD's energies favour large dipoles more than r²SCAN's do, so it probably exaggerates differences between layers. The slab's free faces can set its gap. The melt's height is fixed by an assumed volume for each oxide, which the added thickness mostly repeats.", "note": "This is one small glass. Its step scatters from glass to glass by 0.6 to 1.2 V, depending on the layer, so only the mean of many is a prediction. A state's shares are as our DFT code divides it among the atoms, and another division would give other shares.", "caution": "Some of these results are doubtful; see the notes after them.", "zero_of_the_shifts": "The blank only adds HfO₂ to HfO₂, which should shift nothing, yet its vacuum step lies 0.26 ± 0.05 V from that of the stack with no layer, for an unknown cause. So the zero of these shifts is unsure by about that much, and those from the blank were mostly more negative than the measured ones. This layer's mean shift is negative from the blank and positive from the stack with no layer, so the calculation doesn't show which way it moves a threshold.", "threshold_shift_of_all_cells_V": {"mean": -0.129, "standard_error": 0.079, "cells": 127, "mean_from_the_stack_with_no_layer": 0.136}, "r2SCAN": {"vacuum_step_hafnia_less_silica_eV": -3.255, "slab_gap_eV": 2.271, "highest_filled_state_shares": {"Si": 0.04, "O": 0.95, "Hf": 0.0, "Ta": 0.0, "Dy": 0.01}, "lowest_empty_state_shares": {"Si": 0.01, "O": 0.36, "Hf": 0.05, "Ta": 0.59, "Dy": 0.0}, "threshold_shift_V": 0.95, "largest_force_left_eV_per_angstrom": 0.08, "dopants": {"Dy": {"effective_coordination_number": 4.19, "oxygen_bond_angstrom": 2.197, "share_of_its_oxygens_on_Si": 0.67, "share_of_its_oxygens_on_Hf": 0.33}, "Ta": {"effective_coordination_number": 5.0, "oxygen_bond_angstrom": 1.946, "share_of_its_oxygens_on_Si": 0.31, "share_of_its_oxygens_on_Hf": 0.55}}, "Si_O_Si_bridges": 41, "oxygens_on_one_Si": 14, "O_O_bonds": 0}, "structure_from_the_learned_potentials": {"cell_angstrom": [10.5, 10.5, 30.0], "elements": "Si O Si Si Si O O Si O O Si O O O O O Si O Si O O O O Si O Si Si O O O O Si O O O Si Si Si O O O Si Si Si Si O Si O O O O O O Si O O Si O O O O O O O O O Si O O Si O O Hf Hf O O O O Hf O Hf O O O O O O O Hf O O O O Hf Hf O O O Hf Hf O O Hf Hf O O O Hf O O O O O O O Hf Hf O Hf O O O O O O O O Hf O Hf O Hf Hf O O Hf O Hf O Hf O Hf Hf O Ta O O Dy O Ta O O O O O Ta O O Ta O O O O Ta O Dy O Ta O O", "tags": "00010100000110000111010101100011010000111011011010101100001101001110101121222121112211121121222212212221221122112221221111221112121121122122111111111111111111111111111111", "positions_angstrom": [[4.517, 4.554, 6.356], [3.075, 4.313, 7.049], [4.161, 9.939, 6.373], [9.991, 3.111, 12.186], [8.043, 7.101, 6.438], [4.145, 0.733, 10.402], [4.951, 3.144, 5.699], [3.866, 0.668, 8.854], [1.1, 3.578, 8.716], [8.564, 9.489, 8.804], [5.426, 1.963, 6.716], [3.971, 8.772, 16.56], [9.758, 3.477, 10.646], [9.339, 2.092, 8.444], [1.422, 2.11, 6.608], [8.844, 5.83, 5.842], [1.598, 0.598, 7.189], [6.874, 4.792, 14.232], [6.928, 0.63, 14.795], [8.999, 9.906, 11.339], [9.036, 8.365, 6.5], [7.184, 6.094, 12.01], [6.899, 2.22, 7.282], [3.988, 7.899, 13.27], [2.257, 0.732, 8.667], [6.254, 7.099, 11.113], [7.809, 9.779, 10.214], [7.51, 6.721, 7.936], [4.508, 1.939, 8.07], [8.569, 0.456, 6.547], [7.098, 2.255, 17.425], [8.93, 0.133, 12.752], [5.689, 4.797, 7.462], [3.692, 2.685, 12.802], [2.621, 10.382, 6.153], [6.006, 6.187, 8.235], [9.541, 4.578, 6.557], [8.461, 1.982, 7.063], [7.044, 8.373, 10.589], [5.734, 6.216, 9.837], [6.887, 0.552, 10.354], [9.264, 9.726, 7.337], [2.438, 3.382, 13.421], [4.354, 9.884, 15.398], [1.624, 3.633, 7.163], [3.78, 0.774, 16.056], [7.305, 4.61, 12.659], [5.227, 0.574, 5.901], [5.822, 6.865, 16.619], [0.638, 4.596, 6.298], [1.01, 3.396, 12.601], [5.017, 7.252, 7.514], [9.592, 1.625, 12.637], [4.279, 7.188, 16.195], [9.304, 4.631, 8.191], [4.519, 5.859, 5.365], [5.155, 7.275, 5.887], [0.322, 10.137, 7.382], [8.978, 4.229, 12.966], [5.972, 9.9, 15.276], [6.736, 7.377, 5.504], [1.926, 2.585, 14.831], [4.384, 8.617, 5.466], [4.37, 9.854, 8.012], [2.516, 7.349, 12.881], [2.616, 4.932, 13.954], [1.813, 6.352, 13.965], [8.979, 3.137, 6.041], [3.389, 2.826, 17.333], [10.008, 3.449, 9.076], [7.739, 4.865, 17.508], [5.035, 7.67, 12.08], [3.747, 2.888, 23.115], [1.994, 6.47, 20.546], [8.99, 1.477, 22.63], [3.749, 1.515, 24.59], [2.0, 4.005, 22.813], [2.066, 7.791, 18.923], [0.248, 2.891, 23.111], [9.036, 2.95, 18.982], [5.502, 1.172, 20.504], [3.686, 5.337, 20.799], [5.496, 1.477, 22.629], [3.745, 6.775, 24.56], [2.082, 10.394, 18.856], [0.396, 7.911, 20.898], [7.366, 0.069, 20.37], [2.002, 9.262, 22.801], [5.548, 6.418, 20.502], [7.175, 2.57, 20.854], [7.248, 4.336, 24.634], [10.205, 5.986, 18.642], [3.744, 4.333, 24.635], [0.251, 8.145, 23.081], [5.496, 5.483, 24.199], [8.996, 4.002, 22.818], [7.135, 7.817, 20.917], [3.754, 9.571, 24.619], [9.0, 0.221, 24.207], [0.314, 9.214, 19.179], [5.496, 4.003, 22.823], [0.25, 4.336, 24.628], [7.25, 8.142, 23.086], [3.67, 3.862, 19.349], [0.247, 6.775, 24.553], [5.493, 6.73, 22.607], [0.581, 2.85, 17.376], [9.158, 6.614, 20.423], [5.505, 9.26, 22.804], [2.0, 6.735, 22.603], [4.441, 7.029, 14.587], [7.572, 9.044, 17.393], [7.245, 1.517, 24.591], [0.252, 9.573, 24.619], [0.25, 1.516, 24.58], [9.069, 1.314, 20.424], [3.752, 8.143, 23.083], [7.245, 6.776, 24.562], [7.049, 3.766, 19.092], [3.728, 7.879, 20.917], [1.955, 2.724, 19.424], [5.411, 10.297, 18.88], [8.992, 6.732, 22.604], [7.254, 9.572, 24.625], [5.398, 4.979, 19.048], [3.878, 2.594, 20.994], [0.232, 0.083, 20.749], [1.999, 5.483, 24.192], [8.525, 6.398, 15.458], [7.245, 2.889, 23.116], [0.113, 2.623, 20.99], [9.197, 1.916, 17.03], [8.997, 5.483, 24.194], [0.295, 5.284, 20.928], [7.541, 5.357, 20.325], [5.503, 0.221, 24.208], [2.003, 1.479, 22.628], [0.334, 3.981, 19.34], [9.0, 9.26, 22.802], [2.003, 0.221, 24.205], [8.25, 0.64, 15.713], [1.99, 1.152, 20.592], [3.738, 9.138, 19.285], [0.272, 5.984, 13.619], [6.828, 5.434, 16.036], [1.738, 7.175, 15.384], [9.163, 3.346, 15.534], [5.505, 1.617, 11.706], [5.393, 4.112, 16.34], [5.243, 2.344, 16.753], [0.307, 8.242, 17.264], [9.501, 9.659, 13.875], [7.309, 0.501, 13.217], [5.963, 1.908, 15.008], [5.27, 2.482, 18.905], [1.856, 1.798, 16.458], [3.753, 0.04, 20.776], [5.454, 7.826, 19.029], [1.324, 6.58, 17.268], [3.301, 6.292, 17.076], [9.525, 0.418, 18.533], [6.659, 3.439, 11.86], [3.85, 9.434, 13.906], [7.045, 9.024, 19.119], [0.469, 5.192, 16.235], [9.355, 9.19, 15.909], [2.023, 5.15, 18.811], [9.68, 5.033, 14.883], [0.44, 0.568, 16.242], [8.945, 8.366, 19.379]]}, "structure_after_r2SCAN": {"cell_angstrom": [10.5, 10.5, 30.0], "elements": "Si O Si Si Si O O Si O O Si O O O O O Si O Si O O O O Si O Si Si O O O O Si O O O Si Si Si O O O Si Si Si Si O Si O O O O O O Si O O Si O O O O O O O O O Si O O Si O O Hf Hf O O O O Hf O Hf O O O O O O O Hf O O O O Hf Hf O O O Hf Hf O O Hf Hf O O O Hf O O O O O O O Hf Hf O Hf O O O O O O O O Hf O Hf O Hf Hf O O Hf O Hf O Hf O Hf Hf O Ta O O Dy O Ta O O O O O Ta O O Ta O O O O Ta O Dy O Ta O O", "tags": "00010100000110000111010101100011010000111011011010101100001101001110101121222121112211121121222212212221221122112221221111221112121121122122111111111111111111111111111111", "positions_angstrom": [[4.517, 4.554, 6.356], [3.075, 4.313, 7.049], [4.161, 9.939, 6.373], [10.273, 3.001, 12.153], [8.043, 7.101, 6.438], [4.195, 0.734, 10.396], [4.951, 3.144, 5.699], [3.866, 0.668, 8.854], [1.1, 3.578, 8.716], [8.564, 9.489, 8.804], [5.426, 1.963, 6.716], [4.315, 8.654, 16.551], [9.867, 3.401, 10.663], [9.339, 2.092, 8.444], [1.422, 2.11, 6.608], [8.844, 5.83, 5.842], [1.598, 0.598, 7.189], [7.358, 4.673, 14.316], [7.343, 0.464, 14.82], [9.271, 9.834, 11.289], [9.036, 8.365, 6.5], [7.358, 5.864, 12.01], [6.899, 2.22, 7.282], [4.274, 7.816, 13.256], [2.257, 0.732, 8.667], [6.488, 6.928, 11.12], [7.986, 9.61, 10.292], [7.51, 6.721, 7.936], [4.508, 1.939, 8.07], [8.569, 0.456, 6.547], [7.545, 2.162, 17.412], [9.309, 0.005, 12.728], [5.689, 4.797, 7.462], [3.963, 2.61, 12.82], [2.621, 10.382, 6.153], [6.006, 6.187, 8.235], [9.541, 4.578, 6.557], [8.461, 1.982, 7.063], [7.425, 8.122, 10.676], [5.824, 6.154, 9.853], [6.945, 0.264, 10.548], [9.264, 9.726, 7.337], [2.701, 3.328, 13.388], [4.724, 9.766, 15.396], [1.624, 3.633, 7.163], [4.157, 0.665, 16.026], [7.606, 4.423, 12.697], [5.227, 0.574, 5.901], [6.155, 6.796, 16.594], [0.638, 4.596, 6.298], [1.293, 3.34, 12.545], [5.017, 7.252, 7.514], [9.953, 1.508, 12.624], [4.612, 7.072, 16.158], [9.304, 4.631, 8.191], [4.519, 5.859, 5.365], [5.155, 7.275, 5.887], [0.322, 10.137, 7.382], [9.289, 4.104, 12.97], [6.341, 9.768, 15.31], [6.736, 7.377, 5.504], [2.24, 2.524, 14.807], [4.384, 8.617, 5.466], [4.37, 9.854, 8.012], [2.783, 7.309, 12.889], [2.895, 4.87, 13.917], [2.088, 6.285, 13.946], [8.979, 3.137, 6.041], [3.816, 2.717, 17.307], [10.008, 3.449, 9.076], [8.162, 4.799, 17.529], [5.31, 7.578, 12.077], [4.22, 2.696, 23.102], [2.445, 6.306, 20.524], [9.463, 1.286, 22.617], [4.222, 1.324, 24.577], [2.472, 3.814, 22.8], [2.514, 7.634, 18.915], [0.721, 2.7, 23.098], [9.482, 2.806, 18.97], [5.958, 1.006, 20.48], [4.132, 5.17, 20.784], [5.968, 1.286, 22.616], [4.218, 6.584, 24.548], [2.532, 10.231, 18.87], [0.86, 7.74, 20.898], [7.826, -0.088, 20.34], [2.475, 9.071, 22.788], [5.997, 6.256, 20.491], [7.628, 2.406, 20.838], [7.72, 4.145, 24.621], [10.634, 5.828, 18.641], [4.217, 4.142, 24.623], [0.723, 7.954, 23.069], [5.968, 5.292, 24.186], [9.468, 3.811, 22.806], [7.583, 7.651, 20.908], [4.226, 9.38, 24.607], [9.473, 0.03, 24.194], [0.756, 9.064, 19.185], [5.968, 3.812, 22.81], [0.722, 4.145, 24.615], [7.723, 7.951, 23.073], [4.113, 3.705, 19.332], [0.719, 6.584, 24.54], [5.966, 6.539, 22.594], [1.018, 2.72, 17.381], [9.611, 6.445, 20.416], [5.977, 9.069, 22.791], [2.472, 6.544, 22.59], [4.738, 6.922, 14.556], [8.047, 8.841, 17.384], [7.717, 1.326, 24.578], [0.724, 9.382, 24.607], [0.722, 1.325, 24.568], [9.531, 1.154, 20.403], [4.224, 7.952, 23.07], [7.717, 6.585, 24.549], [7.501, 3.613, 19.081], [4.198, 7.708, 20.903], [2.416, 2.561, 19.428], [5.867, 10.132, 18.861], [9.464, 6.541, 22.591], [7.727, 9.381, 24.612], [5.848, 4.817, 19.052], [4.354, 2.426, 20.98], [0.69, -0.079, 20.769], [2.472, 5.292, 24.179], [8.911, 6.362, 15.5], [7.717, 2.698, 23.104], [0.576, 2.457, 20.975], [9.637, 1.778, 17.001], [9.47, 5.292, 24.181], [0.751, 5.118, 20.919], [7.992, 5.198, 20.326], [5.975, 0.03, 24.195], [2.476, 1.288, 22.615], [0.788, 3.81, 19.329], [9.472, 9.069, 22.789], [2.476, 0.03, 24.192], [8.659, 0.445, 15.756], [2.448, 0.979, 20.579], [4.191, 8.975, 19.271], [0.544, 5.904, 13.623], [7.223, 5.388, 16.084], [2.026, 7.096, 15.375], [9.587, 3.193, 15.536], [5.629, 1.477, 11.708], [5.824, 4.022, 16.356], [5.678, 2.25, 16.736], [0.704, 8.11, 17.3], [9.971, 9.54, 13.818], [7.726, 0.314, 13.27], [6.398, 1.766, 15.025], [5.706, 2.315, 18.876], [2.275, 1.684, 16.406], [4.22, -0.128, 20.763], [5.917, 7.656, 19.016], [1.685, 6.433, 17.252], [3.644, 6.139, 17.005], [9.987, 0.271, 18.552], [6.938, 3.202, 12.006], [4.207, 9.348, 13.906], [7.504, 8.857, 19.099], [0.797, 5.085, 16.198], [9.816, 9.013, 15.837], [2.458, 4.995, 18.795], [9.97, 4.924, 14.863], [0.864, 0.446, 16.22], [9.399, 8.211, 19.418]]}, "notes_on_the_results": {"known_limit": "Where our DFT code holds a lanthanide's 4f shell in the core, it uses pslibrary's PAW files with an added f projector. That projector was set by agreement with VASP, so a repeat in VASP isn't wholly independent. "}, "run_times": ["melt and quench of 2 cells with the learned potential PET-MAD, 64 runs (170 atoms): 2,599 to 6,915 s each on 4 vCPUs (AMD EPYC, Intel Xeon).", "r²SCAN relaxation in our DFT code, 128 runs (170 atoms): 125 to 1,267 s each on 16 vCPUs (AMD EPYC, Intel Xeon).", "HSE06 single point in our DFT code, 4 runs (170 atoms): 543 to 1,200 s each on 16 vCPUs (AMD EPYC, Intel Xeon)."]}